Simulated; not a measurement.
{"formula": "ZnGaAl6", "space_group": "P4/mmm", "property": "Bader charges", "method": {"name": "r²SCAN, with Bader's analysis of the density", "program": "our DFT code", "known_error": "In our tests on over 100 crystals, our DFT code's and VASP's mean charges of an element differed by 0.01 e in the median, and by about 0.3 e at most, in perchlorates, where our DFT code's match a calculation with all the electrons."}, "notes": ["Sites are numbered by element in the order of the structure's list, and are given only where an element's atoms differ by 0.05 e or more.", "A Bader charge is not an oxidation state: in a salt it's usually smaller, and in an alloy it also counts how the atoms share the space.", "Our own script averages the atoms' charges, and gives any maximum of the density on a bond between two like atoms of a non-metal or metalloid to those atoms.", "Electrons between the atoms, as in an electride, count as an atom's unless the density has a maximum there."], "values": {"mean_charges_e": {"Zn": -0.62, "Ga": -0.9, "Al": 0.25}, "charges_of_unlike_sites_e": {"Al1": 0.21, "Al2": 0.34, "Al3": 0.24}, "mean_basin_volumes_Å3": {"Zn": 17.3, "Ga": 20.1, "Al": 14.9}}, "structure": {"cell": {"a": 3.987, "c": 7.981}, "sites": [["Zn", "1a", 0, 0, 0], ["Ga", "1b", 0, 0, 0.5], ["Al", "1c", 0.5, 0.5, 0], ["Al", "1d", 0.5, 0.5, 0.5], ["Al", "4i", 0, 0.5, 0.2459]], "relaxed_in": "r²SCAN", "starting_structure": "a calculated one from the Alexandria database"}, "ground_state": {"method": "r²SCAN", "program": "our DFT code", "energy_above_hull_meV_per_atom": 47, "magnetic_order": "none"}, "run_times": {"this_property": ["Our DFT code, r²SCAN single point with Bader charges (8 atoms, 648 k-points): 15 s on 4 vCPUs (AMD EPYC)."]}}